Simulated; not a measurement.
{"formula": "Sr2Pd5Ga5", "space_group": "Pmmm", "property": "electric field gradients and quadrupole couplings", "method": {"name": "r²SCAN", "program": "our DFT code", "known_error": "In our tests on 74 crystals, 83 quadrupole couplings of various elements lay typically 10% from the measured ones, and within 25% four times in five, though small ones can be far off."}, "notes": ["The gradients are for atoms at rest. Vzz is the tensor's principal value of largest size. A coupling is the size of eQVzz/h, for the isotope's tabulated quadrupole moment Q (Stone, IAEA, INDC(NDS)-0833, 2021). A site's number counts its element's sites in the structure's order."], "caution": "Some of these results are doubtful; see the notes after them.", "structure": {"cell": {"a": 4.223, "b": 5.448, "c": 9.723}, "sites": [["Sr", "1a", 0, 0, 0], ["Sr", "1g", 0, 0.5, 0.5], ["Pd", "1d", 0.5, 0, 0.5], ["Pd", "2q", 0, 0, 0.3106], ["Pd", "2r", 0, 0.5, 0.1675], ["Ga", "1f", 0.5, 0.5, 0], ["Ga", "4v", 0.5, 0.251, 0.26]], "relaxed_in": "r²SCAN", "starting_structure": "a calculated one from the Alexandria database"}, "values": {"sites": {"Sr1": {"Vzz_1e21_V_per_m2": 9.17, "asymmetry": 0.21, "isotope": "87Sr", "quadrupole_coupling_size_MHz": 67.6, "highest_NQR_line_MHz": 11.2}, "Sr2": {"Vzz_1e21_V_per_m2": 5.65, "asymmetry": 0.15, "isotope": "87Sr", "quadrupole_coupling_size_MHz": 41.7, "highest_NQR_line_MHz": 6.93}, "Pd1": {"Vzz_1e21_V_per_m2": 7.05, "asymmetry": 0.2, "isotope": "105Pd", "quadrupole_coupling_size_MHz": 112, "highest_NQR_line_MHz": 33.5}, "Pd2": {"Vzz_1e21_V_per_m2": 3.14, "asymmetry": 0.13, "isotope": "105Pd", "quadrupole_coupling_size_MHz": 50.1, "highest_NQR_line_MHz": 15.0}, "Pd3": {"Vzz_1e21_V_per_m2": -1.62, "asymmetry": 0.21, "isotope": "105Pd", "quadrupole_coupling_size_MHz": 25.8, "highest_NQR_line_MHz": 7.67}, "Ga1": {"Vzz_1e21_V_per_m2": -7.57, "asymmetry": 0.46, "Vzz_axis": "along a", "isotope": "69Ga", "quadrupole_coupling_size_MHz": 31.3, "highest_NQR_line_MHz": 16.2}, "Ga2": {"Vzz_1e21_V_per_m2": -7.06, "asymmetry": 0.86, "Vzz_axis": "along a", "isotope": "69Ga", "quadrupole_coupling_size_MHz": 29.2, "highest_NQR_line_MHz": 16.3}}}, "ground_state": {"method": "r²SCAN", "program": "our DFT code", "energy_above_hull_meV_per_atom": 84, "magnetic_order": "none"}, "notes_on_the_results": {"notes": ["By Löwdin's projections, Ga1's p orbital along the axis of Vzz holds 0.83 electrons, and the two across it 0.66 each on average; Ga2's p orbital along the axis of Vzz holds 0.84 electrons, and the two across it 0.70 each on average. These counts move charge from anions to cations, so they compare only between sites with like neighbours, and to about 0.03 electron. In our tests an imbalance of under 0.2 electron followed the gradient poorly.", "The gradient at Pd1, Pd2 and Pd3 is what is left of large parts that cancel. In our repeats of gradients over 0.3 × 10²¹ V/m² that passed our other checks, our DFT code's and VASP's sizes differed by over a quarter at 3 of 36 sites of Pd and 12 of 55 of Pt.", "At Sr1, Sr2, Pd1, Pd2 and Pd3, a coarser mesh of k-points may change the gradient by up to a quarter, or by 0.04 × 10²¹ V/m² where it is small.", "Where the asymmetry is near 1, Vzz's sign and axis say little."]}, "run_times": {"this_property": ["Our DFT code, r²SCAN single point with electric field gradients (12 atoms, 880 k-points): 24 s on 16 vCPUs (AMD EPYC).", "Our DFT code, r²SCAN single point with electric field gradients (12 atoms, 392 k-points): 38 s on 4 vCPUs (Intel Xeon).", "Our DFT code, r²SCAN single point (12 atoms, 392 k-points): 41 s on 4 vCPUs (Intel Xeon).", "Together these used 12 vCPU-minutes."]}}